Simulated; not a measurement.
{"formula": "AuIrS2", "space_group": "R-3m", "property": "electric field gradients and quadrupole couplings", "method": {"name": "r²SCAN", "program": "dft", "known_error": "These runs use's own PAW data, which differ from the ground state's."}, "notes": ["The gradients are for atoms at rest. Vzz is the tensor's principal value of largest size. A coupling is the size of eQVzz/h, for the isotope's tabulated quadrupole moment Q (Stone, IAEA, INDC(NDS)-0833, 2021).", "Spin–orbit coupling is left out, which can move the gradients at and beside Au and Ir. In our tests it moved some heavy elements' by next to nothing, and Bi's in Bi₂Se₃ by over half.", "The remaining notes are on the crystal's structure and ground state.", "The gap in r²SCAN is typically 20 to 30% too narrow, by our tests."], "structure": {"cell": {"a": 3.582, "c": 20.759}, "sites": [["Au", "3a", 0, 0, 0], ["Ir", "3b", 0, 0, 0.5], ["S", "6c", 0, 0, 0.1109]], "relaxed_in": "r²SCAN", "starting_structure": "a calculated one from the Open Quantum Materials Database"}, "values": {"sites": {"Au": {"Vzz_1e21_V_per_m2": -49.3, "asymmetry": 0.0, "Vzz_axis": "along c (towards a neighbouring S)", "isotope": "197Au", "quadrupole_coupling_size_MHz": 652, "highest_NQR_line_MHz": 326}, "Ir": {"Vzz_1e21_V_per_m2": 14.6, "asymmetry": 0.0, "isotope": "191Ir", "quadrupole_coupling_size_MHz": 287, "highest_NQR_line_MHz": 144}, "S": {"Vzz_1e21_V_per_m2": 2.15, "asymmetry": 0.0, "isotope": "33S", "quadrupole_coupling_size_MHz": 3.61, "highest_NQR_line_MHz": 1.8}}}, "ground_state": {"method": "r²SCAN", "program": "dft", "energy_above_hull_meV_per_atom": 0, "magnetic_order": "none"}, "notes_on_the_results": {"notes": ["By Löwdin's projections in the DFT code, Au's d orbitals hold 9.67 electrons, and dxy + dx²−y² − (dxz + dyz)/2 − dz² is +0.26, with z along the axis of Vzz. These counts move charge from anions to cations, so they compare only between sites with like neighbours, and to about 0.03 electron. A positive imbalance makes Vzz more positive, but uneven p orbitals, which aren't counted, often outweigh it.", "The gradient at Au is less sure than the known error says. Those of linear gold(I) were 11 to 38% too small, and those of square-planar gold(III) up to 1.9 mm/s off, most of all where the measured one is near zero.", "The gradient at Ir is less sure than the known error says."]}, "run_times": {"this_property": ["r²SCAN single point with electric field gradients (4 atoms, 578 k-points): 9 s on 4 vCPUs (Intel Xeon).", "r²SCAN single point (4 atoms, 578 k-points): 5 s on 4 vCPUs (AMD EPYC).", "Together these used 56 vCPU-seconds."]}}